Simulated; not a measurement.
{"material": "amorphous Y₈₃Si₁₇ oxide", "nominal_atomic_percent": {"O": 61.32, "Si": 6.58, "Y": 32.11}, "how_its_cells_were_made": "The learned potential PET-MAD-S 1.6 cooled 6 melts of about 100 atoms (starting temperature 3600 to 4200 K) at 80 to 240 K/ps, with its pressure corrected to DFT's, to 45% of their starting temperature, and then to 300 K in a few ps. VASP, in r²SCAN+rVV10 without spin, then relaxed each glass's atoms and volume at 0 K. Springs kept the hot anions from pairing. So fast a quench leaves more disorder than a real glass has, and the composition may really crystallise or unmix.", "cell": "Number 5 of 6. One cell's values scatter about the glass's.", "atoms_in_the_cell": {"O": 62, "Si": 7, "Y": 32}, "structure": {"method": "A learned potential's quench, last relaxed in r²SCAN+rVV10 by our DFT code.", "cubic_cell_side_angstrom": 11.201, "positions_angstrom": {"O": [[0.1, 0.18, 9.44], [3.41, 9.11, 7.58], [10.35, 0.03, 6.71], [5.12, 0.58, 7.83], [8.56, 0.63, 11.02], [1.15, 6.02, 1.53], [1.45, 7.87, 10.79], [3.45, 6.36, 0.52], [5.1, 5.41, 9.26], [4.89, 8.98, 4.48], [6.47, 10.32, 11.1], [8.89, 8.24, 7.2], [8.49, 10.1, 8.91], [4.18, 6.07, 3.4], [2.67, 3.27, 8.34], [8.17, 2.44, 7.59], [4.17, 3.04, 3.02], [9.47, 5.06, 4.74], [6.49, 3.34, 1.65], [1.69, 0.94, 6.15], [2.89, 0.62, 9.93], [8.05, 8.14, 3.6], [11.04, 2.34, 7.58], [10.17, 7.74, 4.94], [1.61, 6.09, 4.84], [1.79, 2.81, 0.36], [6.71, 5.67, 4.58], [10.07, 2.72, 10.26], [10.48, 8.07, 2.45], [7.43, 0.12, 2.24], [7.36, 10.48, 6.48], [10.84, 2.11, 5.05], [9.63, 7.35, 10.25], [4.02, 6.24, 6.25], [2.43, 6.24, 8.55], [11.07, 5.37, 7.31], [2.88, 0.09, 2.94], [7.64, 4.96, 10.31], [6.48, 7.63, 10.78], [5.51, 3.18, 6.59], [0.77, 4.73, 10.2], [8.0, 5.39, 7.43], [5.35, 8.89, 1.68], [2.34, 8.18, 2.27], [7.03, 6.12, 1.86], [5.04, 0.58, 5.07], [1.41, 9.19, 4.89], [8.81, 9.45, 0.82], [6.45, 8.46, 7.85], [0.42, 8.76, 8.5], [0.41, 0.94, 2.58], [1.04, 10.25, 0.54], [9.67, 5.39, 1.92], [9.96, 10.19, 3.9], [8.02, 2.46, 4.49], [4.71, 1.23, 1.13], [4.32, 9.22, 10.32], [6.31, 2.39, 9.98], [4.25, 3.87, 0.6], [9.28, 2.81, 1.91], [1.02, 3.87, 2.99], [2.9, 3.44, 5.43]], "Si": [[7.84, 10.74, 0.78], [5.58, 8.92, 0.08], [4.96, 2.77, 1.61], [2.1, 7.25, 0.94], [9.58, 8.65, 3.69], [7.83, 9.42, 7.61], [0.12, 1.27, 6.37]], "Y": [[0.94, 9.92, 2.83], [11.1, 3.9, 0.94], [8.12, 2.8, 0.05], [2.25, 9.72, 9.45], [4.99, 10.86, 3.08], [8.06, 4.32, 3.12], [3.62, 1.93, 6.9], [2.96, 7.72, 4.57], [8.79, 7.18, 1.12], [2.87, 4.79, 2.26], [6.88, 1.49, 6.01], [5.11, 0.61, 9.99], [6.58, 3.88, 8.42], [1.76, 2.04, 3.97], [0.29, 6.55, 9.17], [0.97, 2.24, 9.51], [11.14, 5.99, 3.54], [8.33, 6.67, 5.65], [4.82, 4.6, 5.0], [5.8, 5.48, 0.22], [2.94, 4.65, 10.05], [9.36, 0.97, 8.81], [2.26, 0.79, 0.92], [4.33, 7.2, 8.17], [9.48, 1.18, 3.3], [9.65, 3.84, 6.58], [11.09, 9.18, 6.43], [7.88, 6.86, 9.1], [5.95, 7.39, 3.26], [10.51, 9.59, 10.48], [1.98, 5.04, 6.71], [5.07, 10.01, 6.48]]}}, "density": {"method": "The volume that VASP's r²SCAN+rVV10 gave after the learned potential's quench.", "known_error": "It was 4% from the measured density (root mean square) in 45 oxide glasses and dense films.", "g_per_cm3": 4.77}, "thermal_conductivity": {"method": "Calculated by the harmonic theory of Allen and Feldman, in r²SCAN+rVV10 without spin, by our plane-wave PAW DFT code. That relaxed the cell's atoms again at its volume, to 0.003 eV/Å, and found its force constants by perturbation theory, at 500 eV and Γ. They were interpolated to 4×4×4 wavevectors, with the long-ranged forces of the Born charges. A mode's diffusivity sums its couplings to the others by the heat flux, and we gave that sum's delta function a Gaussian's standard deviation of 1 meV, which is four spacings of the lower half of the modes. The modes have Bose–Einstein statistics, and the structure is frozen at every temperature. Anharmonicity, the long free paths of sound waves, any electrons' heat and a film's interfaces are left out.", "known_error": "It usually reads low, and it failed its check on films. For about 55 bulk oxide glasses at room temperature, it gave a median 0.8 of the measured value, and 0.65 to 1.1 for eight in ten. About a quarter of those were measured as diffusivities, which we multiplied by our own heat capacities. For 19 oxide and nitride films the median was 0.8 too, but that range was 0.5 to 1.6, and it predicted the changes between one laboratory's films no better than assuming none. In–Zn and In–Ga–Zn oxides read 0.45 to 0.75, and no oxide of Hf or Zr could be checked. Other temperatures are nearly unchecked, and the cold values can be much lower still, as Si₃N₄'s was at 100 K.", "at_300_k_w_per_m_k": 0.875, "along_x_y_and_z_at_300_k_w_per_m_k": [0.854, 0.903, 0.868], "by_temperature_w_per_m_k": {"100 K": 0.477, "150 K": 0.643, "200 K": 0.753, "250 K": 0.826, "300 K": 0.875, "400 K": 0.934, "500 K": 0.967, "600 K": 0.986}}, "dielectric_response": {"method": "Perturbation theory in r²SCAN+rVV10 by our DFT code, on a shifted 2×2×2 mesh, with the ions' part from the harmonic modes at Γ. One soft mode can dominate that part in a cell.", "known_error": "These weren't themselves checked against measurements. In 356 oxide cells both constants were a median 2% above those of a method in VASP, whose static constant erred by about 25% against measured oxides. That one was 1.6 to 1.8 times too high for five of nine films with much La or Zr, and only 0.4 to 0.6 of the four highest measured constants, those of Nb₂O₅, SrTa₂O₆, LaLuO₃ and a bismuth borate.", "electronic_dielectric_constant": 3.64, "static_dielectric_constant": 16.7, "mean_born_charges_e": {"O": -2.27, "Si": 3.17, "Y": 3.7}}, "notes_on_the_results": {"remarks": ["2 of the 6 melts showed Bragg peaks at first, and ended amorphous only when cooled again, faster."]}, "run_times": ["r²SCAN+rVV10 relaxation, perturbation theory with a field and Allen–Feldman sums in our DFT code (101 atoms): 413 s on 16 vCPUs (AMD EPYC)."]}